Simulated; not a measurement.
{"formula": "CaYPd2In4", "space_group": "Amm2", "property": "relaxed structure and formation energy", "method": {"name": "r²SCAN", "program": "dft", "known_error": "On alloys and other crystals with few anions or none in our tests, it missed measured formation enthalpies by 0.05 eV per atom and volumes by 1.5% on average. Its competing phases and elements may have used any of our builds. Put on one zero, their energies agreed within 0.13 meV per atom in nine of ten, but about one magnetic run in fifty ended in another state."}, "notes": ["A learned potential took the relaxation's first steps, and DFT finished it. No distortion of lower symmetry was looked for, except any that an order of spins or orbitals brings, so the crystal may be unstable against one.", "The hull is built from a list of measured and predicted phases of these elements, in the same method. Most of those were relaxed by a learned potential and then loosely by DFT, which in a few left the potential's cell as it was.", "In our tests the cohesive energies of 22 transition metals missed by 0.4 eV per atom on average, and a compound carries its elements' errors in proportion.", "The states at the Fermi level are averaged over about 0.1 eV.", "A label such as Pd1 counts that element's sites, in the structure's order.", "Our list of phases has no other structure of this formula, so none was compared."], "structure": {"cell": {"a": 7.611, "b": 4.473, "c": 10.506}, "sites": [["Ca", "2a", 0, 0, 0], ["Y", "2b", 0.5, 0, 0.1405], ["Pd", "2a", 0, 0, 0.2821], ["Pd", "2b", 0.5, 0, 0.8577], ["In", "4c", 0.1995, 0, 0.7112], ["In", "4c", 0.3014, 0, 0.4288]], "relaxed_in": "r²SCAN", "before_relaxation": {"source": "a calculated one from the Open Quantum Materials Database", "space_group": "Amm2", "cell": {"a": 7.741, "b": 4.491, "c": 10.498}, "sites": [["Ca", "2a", 0, 0, 0], ["Y", "2b", 0.5, 0, 0.1411], ["Pd", "2a", 0, 0, 0.2834], ["Pd", "2b", 0.5, 0, 0.8563], ["In", "4c", 0.1994, 0, 0.7112], ["In", "4c", 0.3015, 0, 0.4296]]}}, "values": {"formation_energy_eV_per_atom": -0.731, "energy_above_hull_meV_per_atom": 12, "cohesive_energy_eV_per_atom": 3.73, "band_gap_eV": 0.0, "states_at_fermi_level_per_eV_per_atom": 0.43, "unenhanced_sommerfeld_coefficient_mJ_per_K2_per_mol_of_atoms": 1.02, "density_g_per_cm3": 7.44, "volume_Å3_per_atom": 22.36, "magnetic_order": "none", "dimensions_of_bonding": 3, "is_polar": true, "nearest_neighbours_Å": {"Pd–In": 2.76, "Ca–Pd": 2.96, "Y–Pd": 2.97}, "neighbours": {"Ca": "3 Pd (1 at 2.96 and 2 at 3.20 Å) and 10 In (4 at 3.29, 2 at 3.39 and 4 at 3.50 Å)", "Y": "3 Pd (1 at 2.97 and 2 at 3.20 Å) and 10 In (4 at 3.28, 2 at 3.39 and 4 at 3.50 Å)", "Pd1": "6 In (2 at 2.76 and 4 at 2.80 Å) and 3 Ca (1 at 2.96 and 2 at 3.20 Å)", "Pd2": "6 In (2 at 2.76 and 4 at 2.80 Å) and 3 Y (1 at 2.97 and 2 at 3.20 Å)", "In1": "3 Pd (1 at 2.76 and 2 at 2.80 Å), 4 In (1 at 3.04, 1 at 3.07 and 2 at 3.29 Å), 2 Y at 3.28 Å and 3 Ca (1 at 3.39 and 2 at 3.50 Å)", "In2": "3 Pd (1 at 2.76 and 2 at 2.80 Å), 4 In (1 at 3.02, 1 at 3.07 and 2 at 3.29 Å), 2 Ca at 3.29 Å and 3 Y (1 at 3.39 and 2 at 3.50 Å)"}, "lowest_mixture_of_other_formulas": [{"formula": "CaPdIn2", "space_group": "Cmcm", "share_of_atoms": 0.5, "formation_energy_eV_per_atom": -0.715, "structure_is_from": "the Materials Project"}, {"formula": "YPdIn2", "space_group": "I4mm", "share_of_atoms": 0.5, "formation_energy_eV_per_atom": -0.771, "structure_is_by_analogy": true}], "energy_above_that_mixture_meV_per_atom": 12}, "notes_on_the_results": {"notes": ["The formation energy is relative to fcc Ca, hcp Y (ferromagnetic in r²SCAN, unlike the real metal; the moments lower that metal by about 40 meV per Y atom), fcc Pd (ferromagnetic in r²SCAN, unlike the real metal; the moments lower that metal by about 10 meV per Pd atom) and tetragonal In.", "No lower state came from starting with parallel spins."]}, "run_times": {"relaxation_and_ground_state": ["The learned potential PET-MAD, first guess at the structure, which DFT may not use (8 atoms): 9 s on 4 vCPUs (AMD EPYC).", "r²SCAN single point, 5 runs (8 atoms): from 15 s (192 k-points, light settings) to 34 s (540 k-points) on 4 vCPUs (AMD EPYC), summing to 2.0 min.", "r²SCAN relaxation, 2 runs (8 atoms): 15 s (240 k-points, 5 steps) and 16 s (540 k-points, 3 steps) on 16 vCPUs (AMD EPYC).", "r²SCAN single point with band energies (8 atoms, 240 k-points, bands at 244 k-points): 18 s on 16 vCPUs (AMD EPYC).", "Together these used 22 vCPU-minutes."]}}